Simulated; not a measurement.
{"formula": "K2TiF5", "space_group": "Pnma", "property": "band gap and magnetic moments under pressure", "method": {"name": "r²SCAN+U (U = 1.4 eV on Ti), from cells of slightly less and more volume with the shape and atoms relaxed, at 0 K", "program": "dft", "known_error": "In our tests of r²SCAN on nine mostly stiff crystals without moments, the gap's dE/d ln V was on average 1.0 eV from the measured one and its dE/dP 7 meV per GPa, though a soft crystal's error per GPa can be many times that, and those tests say nothing of a magnet's slopes."}, "notes": ["The remaining notes are on the crystal's structure and ground state.", "In our tests on five chlorides and bromides, the gap in r²SCAN with a U was up to 1.5 eV too narrow. We have tested no fluoride, whose gap may be several eV too narrow.", "r²SCAN+U can choose the wrong magnetic order, or give one to a crystal that really has none.", "A U can give moments to a compound with one d electron that really has none, as it does the metal SrVO₃, and VO₂, whose ions really pair."], "caution": "Some of these results are doubtful; see the notes after them.", "structure": {"cell": {"a": 5.969, "b": 7.561, "c": 10.755}, "sites": [["K", "4c", 0.0146, 0.25, 0.3598], ["K", "4c", 0.418, 0.25, 0.7963], ["Ti", "4a", 0, 0, 0], ["F", "4c", 0.1253, 0.25, 0.9893], ["F", "8d", 0.1239, 0.5285, 0.8283], ["F", "8d", 0.2175, 0.0668, 0.5692]], "relaxed_in": "r²SCAN+U (U = 1.4 eV on Ti)", "starting_structure": "a calculated one from the Materials Project"}, "values": {"gap_slope_with_pressure_meV_per_GPa": 3.3, "gap_slope_with_log_volume_eV": -0.13, "least_direct_gap_slope_with_log_volume_eV": -0.13, "log_moment_slope_with_log_volume": 0.03, "hydrostatic_bulk_modulus_GPa": 39.5}, "ground_state": {"method": "r²SCAN+U", "program": "dft", "energy_above_hull_meV_per_atom": 10, "band_gap_eV": 1.97, "magnetic_order": "ferromagnetic", "kind_of_order_is_decided_in_this_method": false}, "notes_on_the_results": {"notes": ["With 2% less and more volume (steps of 0.02 in ln V), and the shape and atoms relaxed, in the same magnetic order, the pressure changes by +0.84 and −0.74 GPa, which is a bulk modulus of 39.5 GPa. Each 1% of volume changes a by 0.38%, b by 0.23% and c by 0.39%.", "The r²SCAN+U gap changes by +3 meV when squeezed and by −3 meV when stretched, so dE/d ln V is −0.13 eV and dE/dP is 3.3 meV per GPa.", "The gap stays direct, so the least direct gap has nearly the same slope.", "The integral of the spin density's size, which is 0.14 μB per atom, changes by −0.05% when squeezed and by +0.05% when stretched, so d ln m/d ln V is 0.03. The net moment doesn't change.", "A slope of under 1 eV in the volume is within the method's error, so even its sign is unsure.", "The remaining notes are on the crystal's structure and ground state.", "The magnetic order is undecided, since the lowest states are too close to rank with confidence."]}, "run_times": {"this_property": ["r²SCAN+U relaxation in a fixed cell, 6 runs (32 atoms, 80 k-points, spin-polarised): from 20 s (1 step) to 3.2 min (6 steps) on 16 vCPUs, summing to 10 min.", "r²SCAN+U single point with band energies, 3 runs (32 atoms, 80 k-points, spin-polarised): from 47 s (bands at 34 k-points) to 76 s (bands at 53 k-points) on 16 vCPUs (Intel Xeon), summing to 3.2 min.", "Together these used 3.5 vCPU-hours."]}}